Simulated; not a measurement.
{"formula": "EuWO4", "space_group": "I4_1/a", "property": "the electronic and static permittivities, Born charges and optical vibrations at Γ", "method": {"name": "the dielectric response, starting from the crystal as relaxed in HSE06", "program": "our DFT code", "run_in": "HSE06", "as_run": ["Our DFT code calculated the response to a field and the vibrations at Γ by perturbation theory in HSE06, for the relaxed crystal, in its magnetic order. The force constants come from a coarser k-mesh than usual, on which soft polar vibrations come out too soft."], "by_quantity": ["birefringence: HSE06, of the electrons alone, at long wavelengths; in size", "refractive index: HSE06, of the electrons alone, at long wavelengths"], "in_general": "Perturbation theory gives the electronic permittivity and, except in most magnets, the Born charges. Where it can't take the ground state's functional, another stands in. Harmonic vibrations give the ions' part. Against measurements, r²SCAN's electronic permittivity was typically 5% off (HSE06's 2%), at worst 31% high or 66% low, and the top frequency 3%. Across 120 crystals, r²SCAN's static permittivity was typically 4% off below 20, and 21% above. Our DFT code gives the electrons' response and force constants. A repeat uses VASP. Our own scripts take slopes where runs give only forces or Berry phases, impose symmetry and sum rules, find the modes, and apply Gonze and Lee's formulas.", "caveats": ["In our test on EuS, HSE06's electronic permittivity was about two fifths above the measured one."]}, "notes": ["Our DFT code calculated the response to a field and the vibrations at Γ by perturbation theory in HSE06, for the relaxed crystal, in its magnetic order. The force constants come from a coarser k-mesh than usual, on which soft polar vibrations come out too soft.", "In our test on EuS, HSE06's electronic permittivity was about two fifths above the measured one."], "structure": {"origin_choice": 2, "cell": {"a": 5.445, "c": 11.989}, "sites": [["Eu", "4a", 0, 0.25, 0.125], ["W", "4b", 0, 0.25, 0.625], ["O", "16f", 0.1385, 0.0152, 0.7068]], "relaxed_in": "HSE06", "starting_structure": "a calculated one from the Open Quantum Materials Database"}, "values": {"electronic_permittivity": 3.7, "static_permittivity": 9.5, "refractive_index": 1.922, "birefringence": 0.015, "lowest_optical_vibration_at_Γ_in_cm⁻¹": 73, "highest_vibration_at_Γ_without_the_longitudinal_shift_in_cm⁻¹": 944, "highest_vibration_at_Γ_with_the_longitudinal_shift_in_cm⁻¹": 944}, "notes_on_the_results": {"notes": ["Electronic permittivity ε∞, with the ions held: 3.71 in the plane of a and b and 3.66 along c, with a mean of 3.70. Well below the gap and above the vibrations, the mean gives a refractive index of 1.922, and the birefringence is 0.015, with the lower index for a field along c.", "Born charges in e, as means over directions: Eu +2.84, W +4.55, O −1.85 (principal values −3.34, −1.19 and −1.01).", "Static permittivity, with the ions free and the cell held: 10.0 in the plane of a and b and 8.55 along c, with a mean of 9.54. Of the 5.84 that the ions add to the mean, 3.01 comes from the vibration at 113 cm⁻¹ (kinetic energy 60% Eu, 25% W and 14% O), 0.80 from that at 111 cm⁻¹ (61% Eu and 33% W) and 0.61 from that at 810 cm⁻¹ (87% O and 13% W). The polar vibrations' mean frequency, weighted by what each adds and taken over inverse squares, is 135 cm⁻¹.", "Optical vibrations at Γ, without the longitudinal shift, run from 73 to 944 cm⁻¹, and number 33. The lowest one's kinetic energy is 72% W, 15% Eu and 13% O, and the highest one's 100% O. With the field that a long polar wave brings, the polar vibrations reach 909 cm⁻¹ at most, so the highest frequency is still the 944 of one that isn't polar."]}, "run_times": {"this_calculation": ["Our DFT code, HSE06 DFPT Γ-point phonons with their ground state (12 atoms, 3×3×3 k-mesh, spin-polarised): 12 min on 16 vCPUs (Intel Xeon).", "Our DFT code, HSE06 single point (12 atoms, 4×4×4 k-mesh, spin-polarised): 81 s on 16 vCPUs (AMD EPYC).", "Our DFT code, HSE06 DFPT permittivity and Born charges with their ground state (12 atoms, 4×4×4 k-mesh, 4×4×4 k-mesh for the field's response in a reduced basis, 3×3×3 k-mesh for the exact exchange in that response, spin-polarised): 18 min on 32 vCPUs (AMD EPYC).", "Together these used 13 vCPU-hours."]}}